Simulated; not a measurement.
{"formula": "CsRh(HF2)F4", "space_group": "P-1", "property": "band gap", "method": {"name": "HSE06, without phonons or spin–orbit coupling", "program": "dft", "known_error": "In our one test on a magnet of a 4d or 5d metal HSE06's gap was about 2 eV wider than the measured one, and in 44 magnetic insulators of 3d metals it missed by 0.7 eV on average."}, "notes": ["Excitations within a partly filled d shell can absorb light far below this gap.", "An atomic sphere holds only a third to three quarters of a 4d or 5d ion's spin.", "Coordinates of k are in the reciprocal axes of the conventional cell.", "The remaining notes are on the crystal's structure and ground state.", "r²SCAN can choose the wrong magnetic order, or give one to a crystal that really has none."], "caution": "The crystal's structure or ground state is in some doubt; see the notes after the results.", "values": {"band_gap_eV": 2.6, "gap_type": "direct", "valence_top_at": "zone-boundary point k = (0.5, 0, −0.5)", "conduction_bottom_at": "zone-boundary point k = (0.5, 0, −0.5)", "least_direct_gap_eV": 2.6, "sizes_of_the_largest_moments_within_atomic_spheres_μB": {"Rh": 0.59}}, "structure": {"cell": {"a": 5.226, "b": 5.166, "c": 5.503, "alpha": 88.29, "beta": 97.34, "gamma": 104.75}, "sites": [["Cs", "1a", 0, 0, 0], ["Rh", "1h", 0.5, 0.5, 0.5], ["H", "1f", -0.5, 0, 0.5], ["F", "2i", 0.1561, 0.2908, 0.5438], ["F", "2i", 0.3642, 0.6024, 0.1862], ["F", "2i", 0.4406, 0.8294, 0.6347]], "relaxed_in": "r²SCAN", "starting_structure": "a calculated one from the Alexandria database"}, "ground_state": {"method": "r²SCAN", "program": "dft", "energy_above_hull_meV_per_atom": 15, "band_gap_eV": 0.84, "magnetic_order": "ferromagnetic", "kind_of_order_is_decided_in_this_method": false}, "notes_on_the_results": {"notes": ["Both edges belong to the minority spin.", "The valence bands are as high at the zone-boundary point k = (0.5, 0, 0), to within 0.01 eV.", "The remaining notes are on the crystal's structure and ground state.", "The crystal's relaxation moved far from the starting structure.", "The magnetic order is undecided, since the lowest states are too close to rank with confidence.", "The gap depends on the order: in r²SCAN and on the same k-points, another state, with opposed spins and no net moment, has a gap that is 0.09 eV wider.", "The ground state leaves out spin–orbit coupling, which is strong on Rh, and can change or remove the moments, and with them the order and any gap."]}, "run_times": {"this_property": ["HSE06 single point with band energies (9 atoms, 48 k-points, bands at 6 k-points, spin-polarised): 42 s on 16 vCPUs (Intel Xeon)."]}}